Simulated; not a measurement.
{"formula": "Pt(NH3)4Cl2·4NH3", "space_group": "P2_1/c", "property": "orbital make-up of the electronic states", "method": {"name": "r²SCAN+rVV10, with Löwdin's projections of the states", "program": "our DFT code", "known_error": "In our tests on 61 crystals, our DFT code and VASP agreed within 0.05 eV on a centre and 1 point on a share nine times in ten, but another choice of orbitals often changes a share by 10 to 60% of itself, and typically moves a centre by 0.1 eV, or by 0.3 for an early metal's d and 0.7 for a metal's p."}, "notes": ["Our DFT code projects the states on free atoms' orbitals, made orthogonal by Löwdin's method, and our own script averages over energy, so counts and shares are approximate.", "A shell's centre is the mean energy of the middle 80% of its filled states, over all its element's atoms, and its marks are the means around their 10% and 90% points. Its count includes its share of the bonds, so a formally empty shell has one too.", "What a shell has below the lowest energy that is counted, as in the 2s bands of N, O and F, is left out, so its count can be short.", "Energies are from the valence-band top, and states are counted down to −12 eV. A shell may have gaps between its marks, so its centre is a mean and needn't be a level. Weight in a distant band can pull a mark far out, and the centre too.", "The shares of the highest filled and the lowest empty state are means over any states that are degenerate with them. Those within 0.3 eV can differ, since a flatter band nearby can outweigh that state.", "These states are calculated without spin–orbit coupling, which would split Pt 5d.", "The remaining notes are on the crystal's structure and ground state.", "In a crystal of molecules, the gap in r²SCAN+rVV10 was typically 35 to 45% narrower than by G₀W₀ in our tests.", "With spin–orbit coupling a gap in r²SCAN+rVV10 is usually too narrow, so it needn't be nearer the real one than the gap without."], "caution": "Some of these results are doubtful; see the notes after them.", "structure": {"cell": {"a": 7.603, "b": 10.029, "c": 10.464, "beta": 126.28}, "sites": [["Pt", "2a", 0, 0, 0], ["N", "4e", 0.0952, 0.1642, 0.9378], ["N", "4e", 0.1845, 0.5768, 0.9597], ["N", "4e", 0.2639, 0.0189, 0.2321], ["N", "4e", 0.2889, 0.678, 0.3072], ["H", "4e", 0.0365, 0.7192, 0.6534], ["H", "4e", 0.027, 0.6085, 0.8987], ["H", "4e", 0.1856, 0.2275, 0.0323], ["H", "4e", 0.1898, 0.1395, 0.9016], ["H", "4e", 0.205, 0.5035, 0.0347], ["H", "4e", 0.2372, 0.5185, 0.812], ["H", "4e", 0.2791, 0.6546, 0.0287], ["H", "4e", 0.2885, 0.5804, 0.2805], ["H", "4e", 0.3087, 0.1167, 0.2612], ["H", "4e", 0.3483, 0.678, 0.4236], ["H", "4e", 0.3922, 0.5316, 0.7474], ["H", "4e", 0.4044, 0.7232, 0.3018], ["Cl", "4e", 0.3733, 0.1588, 0.7733]], "relaxed_in": "r²SCAN+rVV10", "starting_structure": "a measured one from the Crystallography Open Database"}, "values": {"filled_shells": {"Pt 5d": {"electrons_per_atom": 8.6, "centre_eV": -0.74, "lower_mark_eV": -5.3, "upper_mark_eV": 0.0}, "N 2p": {"electrons_per_atom": 4.3, "centre_eV": -5.06, "lower_mark_eV": -7.1, "upper_mark_eV": -1.1}, "H 1s": {"electrons_per_atom": 0.5, "centre_eV": -6.37, "lower_mark_eV": -7.3, "upper_mark_eV": -4.5}, "Cl 3p": {"electrons_per_atom": 5.7, "centre_eV": -1.53, "lower_mark_eV": -2.1, "upper_mark_eV": -1.1}}, "shares_within_0.3_eV_of_the_valence_band_top_percent": {"Pt 5d": 81, "N 2p": 7, "Cl 3p": 4, "H 1s": 2, "the rest": 6}, "shares_within_0.3_eV_of_the_conduction_band_bottom_percent": {"H 1s": 47, "Pt 5d": 7, "N 2p": 5, "Cl 3p": 1, "the rest": 42}, "shares_of_the_highest_filled_state_percent": {"Pt 5d": 74, "Cl 3p": 5, "N 2p": 4, "the rest": 17}, "shares_of_the_lowest_empty_state_percent": {"H 1s": 51, "Pt 5d": 4, "N 2p": 1, "the rest": 44}}, "ground_state": {"method": "r²SCAN+rVV10", "program": "our DFT code", "energy_above_hull_meV_per_atom": 0, "magnetic_order": "none"}, "notes_on_the_results": {"notes": ["The rest of the states lies in shells that aren't named, such as most elements' outer s, or in no orbital, as between the atoms. At the conduction-band bottom it is so large that the named shells are a poor description. Most metals' empty p shells aren't projected on, so their neighbours' counts and shares take in part of that weight."]}, "run_times": {"this_property": ["Our DFT code, r²SCAN+rVV10 single point with density of states (70 atoms, 36 k-points, 336-point k-mesh for the density of states): 63 s on 16 vCPUs (AMD EPYC)."]}}